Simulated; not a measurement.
{"formula": "KTl3(CO3)4", "space_group": "R32", "property": "orbital make-up of the electronic states", "method": {"name": "r²SCAN, with Löwdin's projections of the states", "program": "our DFT code", "known_error": "In our tests on 61 crystals, our DFT code and VASP agreed within 0.05 eV on a centre and 1 point on a share nine times in ten, but another choice of orbitals often changes a share by 10 to 60% of itself, and typically moves a centre by 0.1 eV, or by 0.3 for an early metal's d and 0.7 for a metal's p."}, "notes": ["Our DFT code projects the states on free atoms' orbitals, made orthogonal by Löwdin's method, and our own script averages over energy, so counts and shares are approximate.", "A shell's centre is the mean energy of the middle 80% of its filled states, over all its element's atoms, and its marks are the means around their 10% and 90% points. Its count includes its share of the bonds, so a formally empty shell has one too.", "What a shell has below the lowest energy that is counted, as in the 2s bands of N, O and F, is left out, so its count can be short.", "Energies are from the Fermi level, and states are counted down to −12 eV, or −17 for K 3p and Tl 6s. A shell may have gaps between its marks, so its centre is a mean and needn't be a level. Weight in a distant band can pull a mark far out, and the centre too.", "Densities of states are of both spins, and are converged to about 5%, except beside narrow peaks and in dips. Those at the Fermi level are averaged over about 0.1 eV, so beside a steep edge they take in its tail.", "The empty d shell of K isn't projected on, though those of Ca, Sr and Ba are. So the other atoms' figures take in part of that weight, and can read up to about a fifth higher than they would beside one of those three.", "The rest of the states lies in shells that aren't named, such as most elements' outer s, or in no orbital, as between the atoms. Most metals' empty p shells aren't projected on, so their neighbours' counts and shares take in part of that weight.", "These states are calculated without spin–orbit coupling, which would split Tl 6p."], "values": {"filled_shells": {"K 3p": {"electrons_per_atom": 6.0, "centre_eV": -12.47, "lower_mark_eV": -12.5, "upper_mark_eV": -12.2}, "Tl 6s": {"electrons_per_atom": 1.2, "centre_eV": -4.7, "lower_mark_eV": -9.6, "upper_mark_eV": -0.2}, "Tl 6p": {"electrons_per_atom": 0.7, "centre_eV": -6.0, "lower_mark_eV": -9.6, "upper_mark_eV": -3.0}, "C 2p": {"electrons_per_atom": 1.4, "centre_eV": -7.31, "lower_mark_eV": -8.6, "upper_mark_eV": -6.3}, "O 2p": {"electrons_per_atom": 4.7, "centre_eV": -4.7, "lower_mark_eV": -8.9, "upper_mark_eV": -2.2}}, "states_at_the_fermi_level_per_eV_per_atom": 0.22, "mean_states_per_eV_per_atom_in_ranges_from_the_fermi_level": {"−1.5 to 0 eV": 0.067, "−0.3 to 0 eV": 0.22, "0 to 0.3 eV": 0.2, "0 to 1.5 eV": 0.13}, "shares_at_the_fermi_level_percent": {"Tl 6s": 49, "O 2p": 39, "C 2p": 3, "Tl 6p": 2, "the rest": 8}, "states_at_the_fermi_level_per_eV_per_atom_of_its_element": {"Tl 6s": 0.73, "Tl 6p": 0.024, "C 2p": 0.028, "O 2p": 0.14}}, "structure": {"cell": {"a": 10.382, "c": 8.948}, "sites": [["K", "3a", 0, 0, 0], ["Tl", "9d", 0.5149, 0, 0], ["C", "3b", 0, 0, 0.5], ["C", "9e", 0.4853, 0, 0.5], ["O", "9e", 0.6118, 0, 0.5], ["O", "9e", 0.8759, 0, 0.5], ["O", "18f", 0.0338, 0.2101, 0.8081]], "relaxed_in": "r²SCAN", "starting_structure": "a calculated one from the Alexandria database"}, "ground_state": {"method": "r²SCAN", "program": "our DFT code", "energy_above_hull_meV_per_atom": 88, "magnetic_order": "none"}, "notes_on_the_results": {"notes": ["Within 1.5 eV of the Fermi level the density of states, per eV and atom and averaged over about 0.1 eV, is highest (0.38) at +0.75 eV. It stays above half of that from +0.63 to +0.88 eV. Within 1.5 eV of the Fermi level it is lowest (0.000) at the upper end of that range.", "The remaining notes are on the crystal's structure and ground state.", "The ground state's Fermi level lies about 1.1 eV above a gap of about 0.5 eV, with 2 electrons between them for every 20 atoms."]}, "run_times": {"this_property": ["Our DFT code, r²SCAN single point with density of states (20 atoms, 6×6×6 k-mesh, 11×11×11 k-mesh for the density of states): 49 s on 16 vCPUs (Intel Xeon)."]}}